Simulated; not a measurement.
{"formula": "NiRhZn6", "space_group": "Fmmm", "property": "Bader charges", "method": {"name": "r²SCAN, with Bader's analysis of the density", "program": "our DFT code", "known_error": "In our tests on over 100 crystals, our DFT code's and VASP's mean charges of an element differed by 0.01 e in the median, and by about 0.3 e at most, in perchlorates, where our DFT code's match a calculation with all the electrons."}, "notes": ["Sites are numbered by element in the order of the structure's list, and are given only where an element's atoms differ by 0.05 e or more.", "A Bader charge is not an oxidation state: in a salt it's usually smaller, and in an alloy it also counts how the atoms share the space.", "Our own script averages the atoms' charges, and gives any maximum of the density on a bond between two like atoms of a non-metal or metalloid to those atoms.", "Electrons between the atoms, as in an electride, count as an atom's unless the density has a maximum there."], "values": {"mean_charges_e": {"Ni": -0.2, "Rh": -0.71, "Zn": 0.15}, "charges_of_unlike_sites_e": {"Zn1": 0.09, "Zn2": 0.18}, "mean_basin_volumes_Å3": {"Ni": 12.7, "Rh": 17.0, "Zn": 12.7}}, "structure": {"cell": {"a": 5.482, "b": 7.227, "c": 10.677}, "sites": [["Ni", "4a", 0, 0, 0], ["Rh", "4b", 0, 0, 0.5], ["Zn", "8i", 0, 0, 0.248], ["Zn", "16j", 0.25, 0.25, 0.1187]], "relaxed_in": "r²SCAN", "starting_structure": "a calculated one from the Alexandria database"}, "ground_state": {"method": "r²SCAN", "program": "our DFT code", "energy_above_hull_meV_per_atom": 97, "magnetic_order": "none"}, "run_times": {"this_property": ["Our DFT code, r²SCAN single point with Bader charges (8 atoms, 972 k-points): 25 s on 4 vCPUs (AMD EPYC)."]}}